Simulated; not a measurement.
{"formula": "Ag2CrO4", "space_group": "Pnma", "property": "relaxed structure and ground state", "method": {"name": "PBE+U (U = 2.8 eV on Cr)", "program": "dft", "in_general": "The crystal is relaxed with density functional theory in a plane-wave PAW code, using PBE+U, with spin. That is PBE, a GGA functional, with Dudarev's U of 2.4 eV on V, 2.8 eV on Cr, 3.9 eV on Mn, 3.5 eV on Fe, 3.32 eV on Co, 6.2 eV on Ni, 4.38 eV on Mo and 6.2 eV on W. DFT starts from a learned potential's guess (PET-MAD or PET-OMat) where that lies near the starting structure, and from the starting structure too where the guess goes far. A few collinear magnetic orders are tried wherever a moment survives, and the relaxation keeps the starting symmetry unless such an order, or an order of the orbitals, lowers it. All this is at 0 K, for perfectly ordered crystals, without zero-point energy, spin–orbit coupling or long-range dispersion forces. Each U acts on the metal's d orbitals, made orthogonal to its neighbours' orbitals. The values are those that Wang et al. use (2021, Sci. Rep. 11, 15496), but we refitted V's, Cr's and Fe's to measured enthalpies, since theirs act on other orbitals and are too strong on these. With a U the d electrons can settle in several states. So where a magnetic ion's electrons have a choice of orbitals, or a magnet has little or no gap, the DFT code searches for the lowest state within the cell. Where its orbitals have less symmetry than the crystal, the atoms are free to follow.", "caveats": ["The reference energies of O₂, F₂, Cl₂ and each metal with a U, and most values of U, were fitted to measured formation enthalpies, which may have included this crystal's."]}, "values": {"volume_Å3_per_atom": 14.56, "density_g_per_cm3": 5.41, "formation_energy_eV_per_atom": -1.138, "band_gap_eV": 1.33, "least_direct_gap_eV": 1.39, "magnetic_order": "none"}, "structure": {"cell": {"a": 10.295, "b": 7.009, "c": 5.649}, "sites": [["Ag", "4a", 0, 0, 0], ["Ag", "4c", 0.1406, 0.25, 0.5268], ["Cr", "4c", 0.319, 0.25, 0.0439], ["O", "4c", 0.1587, 0.25, 0.1068], ["O", "4c", 0.3442, 0.25, 0.7545], ["O", "8d", 0.1124, 0.5556, 0.6626]], "relaxed_in": "PBE+U (U = 2.8 eV on Cr)", "starting_structure": "a measured one from the Crystallography Open Database", "before_relaxation": {"space_group": "Pnma", "cell": {"a": 10.063, "b": 7.029, "c": 5.54}, "sites": [["Ag", "4a", 0, 0, 0], ["Ag", "4c", 0.134, 0.25, 0.4967], ["Cr", "4c", 0.3161, 0.25, 0.0161], ["O", "4c", 0.1506, 0.25, 0.0677], ["O", "4c", 0.3502, 0.25, 0.7211], ["O", "8d", 0.1155, 0.5647, 0.6417]]}}, "measured": ["Measured at an unlisted temperature: a = 10.063 Å, b = 7.029 Å and c = 5.540 Å (Hackert and Jacobson, Journal of Solid State Chemistry, 1971; COD 1509782). The relaxed volume is 4.0% larger. In the measured cell, the relaxed fractional coordinates put every atom within 0.24 Å of its measured place."], "notes_on_the_results": {"notes": ["Relaxed Ag₂CrO₄: space group Pnma, 28 atoms in the primitive cell, 14.56 Å³ per atom, 5.41 g/cm³", "Neighbours: Ag1 has 6 O (2 at 2.26, 2 at 2.47 and 2 at 2.78 Å) [AgO₆ octahedron, uneven bonds, angles 86 to 94°]. Ag2 has 4 O (2 at 2.29, 1 at 2.38 and 1 at 2.46 Å) [AgO₄, with angles of 86, 110, 117 and 138°]. Cr has 4 O (1 at 1.65, 2 at 1.67 and 1 at 1.69 Å) [CrO₄ tetrahedron]. O1 has 1 Cr at 1.69 Å and 3 Ag (1 at 2.38 and 2 at 2.47 Å). O2 has 1 Cr at 1.65 Å and 3 Ag (1 at 2.46 and 2 at 2.78 Å). O3 has 1 Cr at 1.67 Å and 2 Ag at 2.26 and 2.29 Å. The shortest Ag–Cr distance is 3.29 Å and Ag–Ag 3.50 Å.", "DFT ends in this structure both from the starting structure and from a learned potential's guess.", "Formation energy: −1.138 eV per atom, from fcc Ag (space group Fm-3m), Cr's fitted energy and O₂'s fitted energy.", "Magnetism: no moments survive from a start with parallel spins.", "Occupations of the d shells' natural orbitals, out of 1 for each spin, with U = 2.8 eV on Cr: Cr, 0.46, 0.45, 0.44, 0.43 × 2 in both spins.", "Band gap (PBE+U): 1.33 eV, indirect, from Γ to a point near k = (0, 0, 0.4). The least direct gap is 1.39 eV, at a point near k = (0, 0, 0.33). Here k is in the reciprocal axes of the conventional cell."]}, "run_times": {"this_calculation": ["The learned potential PET-OMat, first guess at the structure, which DFT may not use (28 atoms): 11 s on 4 vCPUs (AMD EPYC).", "PBE+U single point, 3 runs (28 atoms): from 34 s (24 k-points, spin-polarised) to 47 s (96 k-points) on 4 vCPUs, summing to 1.9 min.", "PBE+U relaxation, 2 runs (28 atoms): 20 s (18 k-points, 6 steps) and 26 s (24 k-points, 7 steps) on 4 vCPUs (AMD EPYC).", "PBE+U single point with band energies, 2 runs (28 atoms, 96 k-points): 9 s (bands at 28 k-points) and 10 s (bands at 53 k-points) on 16 vCPUs (AMD EPYC).", "Together these used 17 vCPU-minutes."]}}